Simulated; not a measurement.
{"formula": "Zr3N4", "space_group": "I-43d", "property": "the band gap as a Kohn–Sham gap plus an explicit derivative discontinuity", "method": {"name": "the GLLB-SC potential, starting from the crystal as relaxed in r²SCAN", "program": "GPAW 26.7.0", "run_in": "GLLB-SC", "in_general": "Kuisma and colleagues' potential (2010) models exact exchange, and jumps when an electron is added. It runs self-consistently on the ground state's structure, in any antiferromagnetic order, without spin–orbit coupling. Against measured gaps (Tran and Blaha's list, 2017), at measured cells, ours err by 0.35 eV without bias for 29 common s–p semiconductors. They average 0.8 eV too high for 19 wide-gap insulators, and 0.9 too low for four copper(I) compounds. GPAW gives the levels and the discontinuity, and our own scripts find the band edges. Any check in JDFTx uses pseudopotentials from an atomic solver of our own, since it can't read GPAW's files."}, "values": {"band_gap_in_GLLB-SC_in_eV": 1.93, "excess_of_the_least_direct_gap_over_the_band_gap_in_GLLB-SC_in_eV": 0}, "structure": {"cell": {"a": 6.776}, "sites": [["Zr", "12a", 0.375, 0, 0.25], ["N", "16c", 0.0647, 0.0647, 0.0647]], "relaxed_in": "r²SCAN", "starting_structure": "a measured one from the Crystallography Open Database"}, "notes_on_the_results": {"notes": ["Band gap in GLLB-SC, by GPAW, on the structure that r²SCAN gave: 1.93 eV, direct, at Γ.", "The Kohn–Sham levels lie 1.44 eV apart, and the derivative discontinuity raises the empty ones by 0.49 eV.", "Band gap in r²SCAN itself, by our DFT code in the ground state: 1.01 eV, direct, at Γ."]}, "run_times": {"this_calculation": ["GPAW, GLLB-SC ground state and band-edge search (14 atoms, 4×4×4 k-mesh): 5.0 min on 16 vCPUs (AMD EPYC)."]}}